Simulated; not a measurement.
{"material": "amorphous As₃₈Si₂₉Se₃₃", "family": "selector and phase-change alloys", "design": {"base": "As", "second": "Se", "second_percent": 33, "third": "Si", "third_percent": 29, "fourth": null, "fourth_percent": 0}, "nominal_atomic_percent": {"As": 38.0, "Se": 33.0, "Si": 29.0}, "method": "A learned potential (a NEP) cooled 6 melts of about 100 atoms (starting temperature 1200 K) at 0.7 K/ps, under 0.3 GPa, and another, PET-MAD, annealed them. r²SCAN+rVV10 then relaxed each glass's atoms and volume at 0 K. The melts were cooled under a load, which was chosen to bring six trial glasses near their measured densities. So fast a quench leaves more disorder than a real glass has, and the composition may really crystallise or unmix. The cells were relaxed in r²SCAN+rVV10 at one k-point, without spin, first by VASP and then more tightly by our DFT code, which moved a cell's atoms by up to 0.05 Å. The density, the neighbours, the spectrum and HSE06's levels are our DFT code's, of the cells as it left them. The moduli, the formation energy and any dielectric constant are VASP's, of the cells as VASP had left them. A cell counts as relaxed if no force is over 0.15 eV/Å. A learned potential proposes how the ions follow a strain or a field, and directions in which it slides are pinned. That can leave one cell's modulus a fifth too high. The moduli are Voigt's averages, an upper bound. Neighbours are counted within 0.4 Å of the sum of their covalent radii but not across four-membered rings, and their means are over the atoms. The mean bond length averages each kind of bond's median. The formation energy is from the elements' crystals and molecules, whose runs had their own cutoff and k-meshes, with no correction. The electrons' responses are plain r²SCAN's. The spectrum is our DFT code's, of independent electrons on a 2×2×2 mesh, with the empty bands raised by HSE06's shift. Tauc's line is fitted where α is 100,000 to 400,000 per cm. The index is at 1550 nm, from that spectrum alone. The index leaves out the defects' absorption, below the Tauc gap or under 0.25 eV in r²SCAN. From that cut up to the foot of the range of Tauc's fit, or to 0.2 eV above the cut if that is higher, ε₂ is capped by a curve of Tauc's form, (1 − cut/E)², which is scaled to meet the spectrum there, so that ε₂ falls to zero with no step. That shape is a choice. The index's standard error holds the cut and the cap still. A nearly gapless cell's index can be a fifth from the others'. The gap between a cell's HSE06 levels is left out where its gap at Γ in r²SCAN+rVV10 is under 0.25 eV, as such a cell may have a lower state with spin. In plain r²SCAN the mean gap of the cells whose HSE06 gaps are given is 0.86 eV at Γ, but 0.78 eV on the spectrum's mesh, so a gap at Γ can overstate a cell's band gap.", "check_against_measurements": {"summary": "Against measurements on chalcogenide films and glasses, this method's mean error, and its root-mean-square error in a change, were: density 3% low and 4% (32 cases, and 1 with no value); Young's modulus 14% low and 20% (32 cases); index 7% high and 11% (18 cases); dielectric constant κ 4% high and 24% (8 cases, and 2 with no value); Tauc gap 22% low and 29% (27 cases). Over amorphous materials of all sorts, they were 1% high and 2% for 50 bond lengths, and 1% high and 13% for 53 coordination numbers. Between like materials the Tauc gap did no better than predicting no change. There were too few cases to judge dielectric constant κ. No formation energy or thermal conductivity was compared. The check didn't have the cap on the spectrum, or our DFT code's relaxation, spectra and levels, so the errors with those are untested.", "properties": {"density": {"bar": "met", "least_change_taken_as_resolved": "10%"}, "Young's modulus": {"bar": "missed, with an error in a change of 20%, against a bar of 13% and 44% for predicting no change", "least_change_taken_as_resolved": "22%"}, "refractive index": {"bar": "missed, with an error in a change of 11%, against a bar of 3.5% and 22% for predicting no change", "least_change_taken_as_resolved": "13%"}, "mean bond length": {"bar": "missed, with an error in a change of 2.7% among films, against a bar of 2% and 22% for predicting no change", "least_change_taken_as_resolved": "4%"}, "mean coordination number": {"bar": "missed, with an error in a change of 13% (15% among films), against a bar of 10% and 69% for predicting no change", "least_change_taken_as_resolved": "17%"}}, "failed": {"Tauc gap, between like materials": "an error in a change of 29%, against a bar of 9% and 24% for predicting no change"}}, "density_g_per_cm3": {"mean": 3.793, "standard_error": 0.025, "cells": 6}, "youngs_modulus_gpa": null, "refractive_index": {"mean": 2.728, "standard_error": 0.029, "cells": 6}, "tauc_gap_ev": {"mean": 1.723, "standard_error": 0.063, "cells": 6}, "mean_coordination": {"mean": 2.953, "standard_error": 0.004, "cells": 6}, "mean_bond_length_angstrom": {"mean": 2.377, "standard_error": 0.001, "cells": 6}, "formation_energy_ev_per_atom": {"mean": -0.137, "standard_error": 0.005, "cells": 6}, "reuss_lower_bound_on_youngs_modulus_gpa": null, "neighbours": {"As": {"As": {"number": 1.5, "median_distance_angstrom": 2.488}, "Se": {"number": 0.268, "median_distance_angstrom": 2.43}, "Si": {"number": 1.219, "median_distance_angstrom": 2.395}}, "Se": {"As": {"number": 0.308, "median_distance_angstrom": 2.43}, "Si": {"number": 1.692, "median_distance_angstrom": 2.299}}, "Si": {"As": {"number": 1.598, "median_distance_angstrom": 2.395}, "Se": {"number": 1.925, "median_distance_angstrom": 2.299}, "Si": {"number": 0.471, "median_distance_angstrom": 2.354}}}, "spectrum": {"note": "Near and below the gap it includes the defect states that so fast a quench leaves. There one cell's transition can dominate, and so coarse a mesh can exaggerate it. Points that those lowest transitions dominate are left out.", "photon_energy_ev": [1.2, 1.7, 2.2, 2.7, 3.2, 3.7, 4.2, 4.7], "epsilon_2": [0.517, 0.758, 1.494, 3.304, 5.516, 7.496, 9.148, 10.265]}, "each_cells_hse06_gap_between_levels_at_gamma_ev": [1.003, 1.816, null, 1.0, 1.433, 0.795], "hse06_shift_of_the_spectrum_ev": 0.421, "each_cells_refractive_index": [2.82, 2.627, 2.687, 2.774, 2.686, 2.768], "notes_on_the_results": {"why_null": "Values of youngs_modulus_gpa and reuss_lower_bound_on_youngs_modulus_gpa that aren't known to be sound are left out.", "remarks": ["Cell 2 gave no response to a field. The electrons didn't reach self-consistency.", "Cell 3 gave no response to a field. As VASP had left it, its gap in r²SCAN is under 0.25 eV, which is too narrow for a finite field.", "Cell 4 gave no response to a field. The electrons didn't reach self-consistency.", "HSE06's highest filled and lowest empty levels at Γ may be a defect's.", "HSE06's shift is how much further apart it puts the six levels on each side of the gap, on average, than r²SCAN does.", "Tauc's line is fitted to the cells' mean r²SCAN spectrum of independent electrons, raised by HSE06's shift, where α is 100,000 to 400,000 cm⁻¹.", "The cells that have a spectrum have a mean density of 3.793 g/cm³.", "The index depends on the place and the shape of its cut. With a linear ramp from 0.2 eV below the cut to 0.2 eV above it, in place of the cap, it would be 2.753."]}, "run_times": ["melt and quench on a learned NEP in LAMMPS, and an anneal on PET-MAD-S 1.6, 6 runs (100 atoms): 1,059 to 1,905 s each on 4 vCPUs (AMD EPYC).", "r²SCAN+rVV10 relaxation in our DFT code, 6 runs (100 atoms): 50 to 218 s each on 8 vCPUs (AMD EPYC, Intel Xeon).", "r²SCAN optical spectrum and HSE06 levels in our DFT code, 6 runs (100 atoms): 88 to 204 s each on 16 vCPUs (AMD EPYC)."]}